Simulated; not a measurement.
{"formula": "TlBeCrS3", "space_group": "Cmcm", "property": "effective masses", "method": {"name": "r²SCAN without spin–orbit coupling or phonons, as the bare bands' conductivity masses, averaged over each edge's carriers at 300 K", "program": "The DFT code and BoltzTraP2 26.3.1", "known_error": "We have no test on magnets, whose masses depend strongly on the functional."}, "notes": ["A carrier's mass is the harmonic mean over directions.", "The distance to the next band is the least at one k-point, among the states within 0.1 eV of the edge.", "Spin–orbit coupling on its heavy atoms can change the masses markedly.", "The moments are held in their order, which a real crystal may have lost at 300 K. Another order, even of nearly the same energy, can halve or double a heavy mass.", "The remaining notes are on the crystal's structure and ground state.", "r²SCAN can choose the wrong magnetic order, or give one to a crystal that really has none."], "caution": "The crystal's structure or ground state is in some doubt; see the notes after the results.", "structure": {"cell": {"a": 3.542, "b": 14.252, "c": 9.364}, "sites": [["Tl", "4c", 0, 0.2567, 0.25], ["Be", "4c", 0, 0.536, 0.25], ["Cr", "4a", 0, 0, 0], ["S", "4c", 0, 0.9484, 0.25], ["S", "8f", 0, 0.3903, 0.5589]], "relaxed_in": "r²SCAN", "starting_structure": "a calculated one from the Open Quantum Materials Database"}, "values": {"electron_mass_mₑ": 1.1, "electron_masses_by_direction_mₑ": {"along c": 0.4, "along a": 5.5, "along b": 19}, "electron_density_of_states_mass_mₑ": 3.9, "effective_density_of_conduction_states_at_300_K_per_cm3": 1.9e+20, "distance_to_the_next_conduction_band_of_its_spin_eV": 0.0, "hole_mass_mₑ": 0.62, "hole_masses_by_direction_mₑ": {"along c": 0.47, "along b": 0.47, "along a": 1.6}, "hole_density_of_states_mass_mₑ": 0.7, "effective_density_of_valence_states_at_300_K_per_cm3": 1.5e+19, "distance_to_the_next_valence_band_of_its_spin_eV": 0.31}, "ground_state": {"method": "r²SCAN", "program": "dft", "energy_above_hull_meV_per_atom": 41, "magnetic_order": "antiferromagnetic"}, "notes_on_the_results": {"notes": ["The magnetic cell is twice as large as the crystal's primitive cell. That folds the bands, so the next band can be the same one, brought from another wavevector.", "The remaining notes are on the crystal's structure and ground state.", "Without a U, the gap in r²SCAN of a compound with moments on an open d shell can be several times too narrow."]}, "run_times": {"this_property": ["r²SCAN single point with band energies, 7 runs (24 atoms, 96 k-points, spin-polarised): from 42 s (bands at 1 k-point) to 3.0 min (bands at 246 k-points) on 16 vCPUs (Intel Xeon), summing to 12 min.", "BoltzTraP2, band interpolation and Boltzmann transport (24 atoms, 12 bands, 670 irreducible k-points): 15 s on 4 vCPUs (AMD EPYC).", "Together these used 3.1 vCPU-hours."]}}